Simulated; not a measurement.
{"fragment": "H2O", "formula": "H2O", "covered_by": "F*, 12 in the cell, or 11.8 a nm²", "face": "Ru(0001)", "about": "Part of a network of reactions for the thermal atomic layer deposition of Ru on itself. The slab was cut from the crystal at rev-vdW-DF2's lattice (a = 2.711, c = 4.276 Å), and is 6.4 Å thick, with its lowest 50% of atoms held. In rev-vdW-DF2's tests of this slab with Cl, CO and an adatom, a finer k-mesh than the energies' moved an energy of adsorption by up to 0.01 eV (0.5%), a wider cell (where the site was the same) by 0.01 eV (0.6%), and more held layers by 0.07 eV (3.3%), where the percentages are of those energies' mean size.", "method": "Plane-wave PAW DFT in our DFT code. rev-vdW-DF2 made the structures and vibrations, from starts that learned potentials proposed, and r²SCAN+rVV10, optB88-vdW and RPBE are single points on those structures. optB88-vdW is close kin to rev-vdW-DF2, so their agreement shows little. RPBE has no dispersion, so it binds large fragments too weakly, to the slab and to each other. A star marks what is adsorbed. Energies are electronic, with no zero-point energy unless they say so. PET-MAD ran with D3 dispersion. The slab is Ru64, with its lowest 32 atoms held, in a cell of 1.02 nm² by 22.5 Å, with a dipole correction. Its k-mesh is 2×2 shifted for structures and 3×3 shifted for energies, which are extrapolated from a Gaussian smearing of 0.2 eV. Each energy had a search for lower electronic states. rev-vdW-DF2's also tested for a magnet, and the other methods have spin only where it found one. In a bond or a structure the slab's atoms are marked (s) and the layer's (l), and z is from the slab's highest atom under the layer alone. Atoms count as bonded within 1.22 times the sum of their covalent radii plus 0.1 Å, and hollows of different stacking aren't told apart. Wavenumbers are with the slab held still, so by the reduced mass the stretch of a bond to one of its atoms is too low, by up to about half where that atom is much the lighter. The layer is held still too, so the stretch of a heavy atom's bond to one of its light atoms can be several times too low. The layer's copies are spectators, and whatever the equation names is added to them. Every structure has that same count, which stay whole on the slab but are arranged anew, and its energy is taken against the layer alone, as its own search arranged it, which needn't be the lowest way. What is added can squeeze the spectators into the rest of a small cell, which can cost more than on a wide face at this coverage. Only a metal atom that is added, bare or in a complex, may bond to spectators, and not if one of its ligands is their like. Any other bond to one counts as another species, and so as another step. Whether such a layer would form, or last at a process's temperature, isn't tested here.", "the_layer_alone_in_rev-vdW-DF2": {"copies_by_their_bonds": {"F to 3 Ru": 8, "F to 1 Ru": 4}}, "known_errors": ["Against 9 binding energies of H, O and small molecules on Ru, Rh and Ir, derived from measurements, the mean absolute error was 0.33 eV (29% of the mean size) in rev-vdW-DF2, 0.49 (43%) in r²SCAN+rVV10, 0.33 (29%) in optB88-vdW and 0.29 (25%) in RPBE. In rev-vdW-DF2, all of them were too strong. RPBE's error is mostly that of NH₃ and two alkanes, which it binds too weakly or not at all. In rev-vdW-DF2, 7 differences between them of over 0.2 eV (0.61 on average) were 25% off, and 100% had the right sign. So rev-vdW-DF2 missed our pass mark (0.2 eV and 25%, with differences under 50% off and 85% right in sign). Trends between faces are barely tested. No measured case had a halogen, a precursor or a large ligand, or was on Mo or a compound.", "That check is of clean faces. Among spectators only two values were checked, water's binding among O on Ru and CO's barrier to burning among O on Rh (with 0.44 of a layer, against the measured 0.5), and the mean absolute error was 0.18 eV (20% of the mean size) in rev-vdW-DF2, 0.33 (37%) in r²SCAN+rVV10, 0.18 (21%) in optB88-vdW and 0.27 (30%) in RPBE. These are too few for a pass.", "A lower arrangement may exist. A fragment that is no step's reactant has seldom had such a start.", "Of 161 random states and tops on covered faces, a search twice as long from another seed found one lower by over 0.1 eV for 29 (18%), by 1.12 eV at most, and only a higher one for 25. It found one for 1 of the 2 that had none.", "In 14 random cases with no spin in the narrower cells, VASP's r²SCAN+rVV10 gave the saddles' heights over their two ends within 0.008 eV of this program's on average (1.0% of their mean size), and 0.04 eV at worst."], "search": "The learned potential PET-MAD relaxed 72 starts, and then 32 changes to the lowest. Another learned potential relaxed the lowest again. DFT relaxed 4 of the proposed structures.", "reaction": "H2O(g) → H2O*", "its_energy_eV": {"covered": {"rev-vdW-DF2": -1.47, "r²SCAN+rVV10": -1.54, "optB88-vdW": -1.47, "RPBE": -0.82, "range": "0.72 eV, 54% of their mean size (0.07 eV without RPBE)", "signs": "agree"}, "clean": {"rev-vdW-DF2": -0.61, "r²SCAN+rVV10": -0.74, "optB88-vdW": -0.61, "RPBE": -0.17}}, "rise_from_the_clean_face_eV": {"rev-vdW-DF2": -0.86, "r²SCAN+rVV10": -0.8, "optB88-vdW": -0.87, "RPBE": -0.65, "range": "0.22 eV, 28% of their mean size (0.07 eV without RPBE)", "signs": "agree"}, "in_rev-vdW-DF2": {"bonded": "O to 1 Ru", "bonded_on_the_clean_face": "O to 1 Ru", "bonds_to_the_slab_Å": {"O1–Ru(s)": [2.1]}, "own_bonds_Å": {"O1–H2": 1.0, "O1–H3": 1.0}, "bader_charge_e": 0.19, "bader_charges_e": {"O1": -1.08, "H2": 0.64, "H3": 0.64}, "work_function_eV": {"the_layer_alone": 7.5, "with_it": 7.34}, "wavenumbers_cm-1": "207 218 394 464 818 912 1515 3191 3274", "to_the_nearest_spectators_Å": ["H3–F(l) 1.72", "H2–F(l) 1.76", "H2–F(l) 2.36"], "structure_Å": "O1 0.00 0.00 2.06; H2 0.56 0.77 2.35; H3 0.45 -0.85 2.34; Ru(s) -0.06 0.01 -0.04; F(l) 1.23 -2.32 1.91; F(l) 1.16 2.36 1.91; F(l) 2.76 0.09 1.87"}, "run_times": ["a search for a fragment's layers with the learned potential PET-MAD (88 atoms): 1,569 s on 16 vCPUs (AMD EPYC).", "anneals by molecular dynamics, and relaxations with a learned potential, and not DFT (76 atoms): 120 s on one shared H100.", "relaxations with a learned potential, and not DFT, 2 runs (76 to 79 atoms): 2 s each on one shared H100.", "rev-vdW-DF2 relaxation of a slab in our DFT code, 8 runs (76 to 79 atoms): 44 to 201 s each on 16 vCPUs (AMD EPYC, Intel Xeon).", "rev-vdW-DF2 single point on a slab in our DFT code, with a search for lower electronic states, 3 runs (76 to 79 atoms): 32 to 347 s each on 16 vCPUs (AMD EPYC, Intel Xeon).", "a search for a fragment's poses with the learned potential PET-MAD (67 atoms): 61 s on 16 vCPUs (AMD EPYC).", "a search for a fragment's poses among spectators with the learned potential PET-MAD (79 atoms): 273 s on 16 vCPUs (AMD EPYC).", "r²SCAN+rVV10 single point on a slab in our DFT code, with a search for lower electronic states, 2 runs (76 to 79 atoms): 122 to 309 s each on 16 vCPUs (AMD EPYC, Intel Xeon).", "optB88-vdW single point on a slab in our DFT code, with a search for lower electronic states, 2 runs (76 to 79 atoms): 39 to 47 s each on 16 vCPUs (AMD EPYC).", "RPBE single point on a slab in our DFT code, with a search for lower electronic states, 2 runs (76 to 79 atoms): 35 to 47 s each on 16 vCPUs (AMD EPYC).", "rev-vdW-DF2 force constants of an adsorbate by finite differences in our DFT code (79 atoms): 248 s on 16 vCPUs (Intel Xeon)."]}